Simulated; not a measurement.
{"series": "on hydroxylated rutile SnO₂(110), with 4.7 terminal OH and 4.7 bridging OH per nm²: Sn(tBu)(NMe₂)₃ loses one NMe₂ after another, the first as it arrives from the gas", "what_changes": "the number of ligands already lost", "about": "These values are gathered from the members' own records, and the series may have further members that aren't given here. A pair of members is compared in the methods that have both. The methods disagree on it if two put it in opposite orders, each by more than any stated margin, and it's otherwise too close to tell if one is within that margin. Signs are counted likewise. A percentage is null where the mean size is within the margin. Agreement between methods doesn't show that they're right.", "quantities": [{"quantity": "the reaction energy, in eV", "methods_and_checks": ["Plane-wave PAW DFT on slabs in the DFT code, with no zero-point terms. A learned potential proposed the structures, r²SCAN+rVV10 converged them, and any other method is a single point on those. This sort of step missed our check against measurements. Against 4 measured apparent activation energies, of silanes with silica's OH and of water with Al–CH₃, with zero-point terms added, r²SCAN+rVV10 was off by 0.27 eV on average (31% of their mean size), and too low in 2. On the same structures the error was 0.26 eV (30%) in HSE06-D3(BJ), 0.28 eV (33%) in rev-vdW-DF2, 0.48 eV (56%) in RPBE. Of 5 differences over 0.3 eV between those cases, r²SCAN+rVV10 had the right sign in 3, and was off by 0.45 eV (55%) on average. One reference was measured in supercritical CO₂, and one is our slope through two measured rates. No barrier of a metal precursor, or on a nitride, was checked. As a rough test of energies, one molecule's ligand exchanges in r²SCAN+rVV10 released this share of a whole cycle's measured heat, which includes the film's condensation: 72% for Al₂O₃. RPBE has no dispersion term, so can put a state that dispersion binds, as it does a large adsorbed molecule, far too high. The methods' agreement is therefore also counted without it."], "members": [{"member": "0", "r²SCAN+rVV10": -1.27, "HSE06-D3(BJ)": -1.34, "rev-vdW-DF2": -1.12, "RPBE": -0.01}, {"member": "1", "r²SCAN+rVV10": 0.16, "HSE06-D3(BJ)": 0.16, "rev-vdW-DF2": 0.12, "RPBE": -0.66}], "agreement": {"margin": 0.03, "all methods but RPBE": {"on_each_member's_sign": {"agree": 2, "disagree": 0}, "on_each_pair's_order": {"agree": 1, "disagree": 0}}, "all methods": {"on_each_member's_sign": {"agree": 0, "disagree": 1, "too_close_to_tell": 1}, "on_each_pair's_order": {"agree": 0, "disagree": 1}}, "HSE06-D3(BJ) against r²SCAN+rVV10": {"on_each_member's_sign": {"agree": 2, "disagree": 0}, "on_each_pair's_order": {"agree": 1, "disagree": 0}, "mean_difference": -0.035, "mean_absolute_difference_as_percent_of_the_mean_size": 4.9, "mean_absolute_difference_in_changes_between_members_as_percent_of_their_mean_size": 4.9}, "rev-vdW-DF2 against r²SCAN+rVV10": {"on_each_member's_sign": {"agree": 2, "disagree": 0}, "on_each_pair's_order": {"agree": 1, "disagree": 0}, "mean_difference": 0.055, "mean_absolute_difference_as_percent_of_the_mean_size": 13.3, "mean_absolute_difference_in_changes_between_members_as_percent_of_their_mean_size": 13.3}, "RPBE against r²SCAN+rVV10": {"on_each_member's_sign": {"agree": 0, "disagree": 1, "too_close_to_tell": 1}, "on_each_pair's_order": {"agree": 0, "disagree": 1}, "mean_difference": 0.22, "mean_absolute_difference_as_percent_of_the_mean_size": 145.5, "mean_absolute_difference_in_changes_between_members_as_percent_of_their_mean_size": 145.5}}}]}